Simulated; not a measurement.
{"formula": "Y2V3O9", "space_group": "P2_1", "property": "band gap", "method": {"name": "HSE06, without phonons or spin–orbit coupling", "program": "dft", "known_error": "In our tests on seven magnetic oxides of Ti or V, HSE06's gap was 0.9 to 2.2 eV wider than the measured one."}, "notes": ["The least direct gap is taken within one spin.", "HSE06's band edges were sought on its k-mesh, at points where the ground state's bands lie at or near their edges, and where its own levels pointed to a narrower gap. So a place that symmetry doesn't fix is usually taken from those bands, and is only rough.", "HSE06 can hold up moments and open a false gap in a compound that is really a metal, as many with one d electron or a mixed valence are.", "Coordinates of k are in the reciprocal axes of the conventional cell.", "The remaining notes are on the crystal's structure and ground state.", "r²SCAN+U can choose the wrong magnetic order, or give one to a crystal that really has none.", "A U can give moments to a compound with one d electron that really has none, as it does the metal SrVO₃, and VO₂, whose ions really pair.", "With a U, an order of the d orbitals can distort a crystal far more than it really does."], "structure": {"cell": {"a": 5.218, "b": 16.157, "c": 7.564, "beta": 90.01}, "sites": [["Y", "2a", 0.2268, 0, 0.0034], ["Y", "2a", 0.2452, 0.3288, 0.9977], ["Y", "2a", 0.258, 0.0311, 0.5042], ["Y", "2a", 0.2692, 0.7056, 0.5002], ["V", "2a", 0.2345, 0.1797, 0.2459], ["V", "2a", 0.2446, 0.8478, 0.2546], ["V", "2a", 0.2518, 0.5131, 0.7271], ["V", "2a", 0.2557, 0.1819, 0.7582], ["V", "2a", 0.2568, 0.8522, 0.7415], ["V", "2a", 0.2599, 0.518, 0.2268], ["O", "2a", 0.009, 0.7546, 0.7789], ["O", "2a", 0.0313, 0.7609, 0.2143], ["O", "2a", 0.0446, 0.4187, 0.1862], ["O", "2a", 0.0534, 0.0792, 0.2245], ["O", "2a", 0.0555, 0.4225, 0.8186], ["O", "2a", 0.0606, 0.0756, 0.7742], ["O", "2a", 0.1476, 0.1716, 0.506], ["O", "2a", 0.1812, 0.505, 0.5046], ["O", "2a", 0.187, 0.8495, 0.5012], ["O", "2a", 0.3054, 0.181, 0.9906], ["O", "2a", 0.3346, 0.5286, 0.0053], ["O", "2a", 0.3442, 0.8625, 0.003], ["O", "2a", 0.4274, 0.9541, 0.2759], ["O", "2a", 0.4358, 0.9531, 0.7222], ["O", "2a", 0.457, 0.6124, 0.3192], ["O", "2a", 0.4693, 0.2766, 0.7133], ["O", "2a", 0.4698, 0.6141, 0.6872], ["O", "2a", 0.4905, 0.2777, 0.2725]], "relaxed_in": "r²SCAN+U (U = 1 eV on V)", "starting_structure": "a calculated one from the Materials Project"}, "values": {"band_gap_eV": 2.08, "gap_type": "indirect, but nearly direct", "valence_top_at": "near k = (0.38, 0, −0.01)", "conduction_bottom_at": "near k = (0.04, 0, −0.01)", "least_direct_gap_eV": 2.09, "least_direct_gap_at": "near k = (0.38, 0, −0.01)", "sizes_of_the_largest_moments_within_atomic_spheres_μB": {"V": 0.78}}, "ground_state": {"method": "r²SCAN+U", "program": "dft", "energy_above_hull_meV_per_atom": 108, "band_gap_eV": 0.66, "magnetic_order": "ferromagnetic"}, "notes_on_the_results": {"notes": ["Both edges belong to the majority spin.", "The remaining notes are on the crystal's structure and ground state.", "The crystal's relaxation began in space group P2_12_12_1 with 56 atoms in the primitive cell, and didn't keep that symmetry."]}, "run_times": {"this_property": ["HSE06 single point with band energies (56 atoms, 12 k-points, bands at 8 k-points, spin-polarised): 3.8 min on 32 vCPUs (AMD EPYC)."]}}